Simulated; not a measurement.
{"formula": "La2YZnTe5", "space_group": "Cmc2_1", "property": "relaxed structure and formation energy", "method": {"name": "r²SCAN+rVV10", "program": "dft"}, "notes": ["A learned potential took the relaxation's first steps, and DFT finished it. No distortion of lower symmetry was looked for, except any that an order of spins or orbitals brings, so the crystal may be unstable against one.", "The values with spin–orbit coupling rest on a further run, with no atom moved. All the others leave it out.", "The hull is built from a list of measured and predicted phases of these elements, in the same method. Most of those were relaxed by a learned potential and then loosely by DFT, which in a few left the potential's cell as it was.", "In our tests the cohesive energies of 22 transition metals missed by 0.4 eV per atom on average, and a compound carries its elements' errors in proportion.", "The states at the Fermi level are averaged over about 0.1 eV.", "A label such as La1 counts that element's sites, in the structure's order.", "Our list of phases has no other structure of this formula, so none was compared."], "caution": "Some of these results are doubtful; see the notes after them.", "values": {"formation_energy_eV_per_atom": -1.52, "energy_above_hull_meV_per_atom": 58, "cohesive_energy_eV_per_atom": 4.52, "band_gap_eV": 0.0, "states_at_fermi_level_per_eV_per_atom": 0.24, "unenhanced_sommerfeld_coefficient_mJ_per_K2_per_mol_of_atoms": 0.57, "density_g_per_cm3": 6.47, "volume_Å3_per_atom": 30.52, "magnetic_order": "none", "formation_energy_with_spin_orbit_eV_per_atom": -1.512, "band_gap_with_spin_orbit_eV": 0.0, "states_at_fermi_level_with_spin_orbit_per_eV_per_atom": 0.24, "dimensions_of_bonding": 3, "is_polar": true, "nearest_neighbours_Å": {"Zn–Te": 2.58, "Y–Te": 3.05, "La–Te": 3.26}, "neighbours": {"La1": "8 Te at 3.26 to 3.52 Å", "La2": "8 Te at 3.27 to 3.63 Å", "Y": "6 Te at 3.05 to 3.11 Å and 2 Zn at 3.51 Å [YTe₆ octahedron, angles 86 to 94°]", "Zn": "4 Te (1 at 2.58, 2 at 2.62 and 1 at 2.72 Å) and 2 Y at 3.51 Å [ZnTe₄ tetrahedron, angles 96 to 113°]", "Te1": "2 Zn at 2.62 Å (111° apart), 1 Y at 3.06 Å and 2 La at 3.52 and 3.63 Å", "Te2": "2 Y at 3.07 Å and 3 La (2 at 3.37 and 1 at 3.39 Å)", "Te3": "1 Zn at 2.72 Å, 2 Y at 3.11 Å and 3 La (2 at 3.39 and 1 at 3.58 Å)", "Te4": "1 Y at 3.05 Å and 4 La (2 at 3.26 and 2 at 3.27 Å)", "Te5": "1 Zn at 2.58 Å and 4 La (2 at 3.29 and 2 at 3.31 Å)"}, "lowest_mixture_of_other_formulas": [{"formula": "La3YTe6", "space_group": "Pnnm", "share_of_atoms": 0.728, "formation_energy_eV_per_atom": -1.837, "structure_is_by_analogy": true}, {"formula": "ZnTe", "space_group": "F-43m", "share_of_atoms": 0.123, "formation_energy_eV_per_atom": -0.534, "structure_is_from": "the Materials Project"}, {"formula": "Y2Te3", "space_group": "Fddd", "share_of_atoms": 0.096, "formation_energy_eV_per_atom": -1.685, "structure_is_from": "the Materials Project"}, {"formula": "LaZn13", "space_group": "Fm-3c", "share_of_atoms": 0.054, "formation_energy_eV_per_atom": -0.25, "structure_is_from": "the Materials Project"}], "energy_above_that_mixture_meV_per_atom": 58}, "structure": {"cell": {"a": 4.327, "b": 18.82, "c": 13.49}, "sites": [["La", "4a", 0, 0.1225, 0], ["La", "4a", 0, 0.1189, 0.351], ["Y", "4a", 0, 0.1843, 0.6675], ["Zn", "4a", 0, 0.4447, 0.2653], ["Te", "4a", 0, 0.0218, 0.6666], ["Te", "4a", 0, 0.3026, 0.0076], ["Te", "4a", 0, 0.3087, 0.3324], ["Te", "4a", 0, 0.3463, 0.6759], ["Te", "4a", 0, 0.4968, 0.9385]], "relaxed_in": "r²SCAN+rVV10", "before_relaxation": {"source": "a calculated one from the Alexandria database", "space_group": "Cmc2_1", "cell": {"a": 4.367, "b": 19.361, "c": 13.299}, "sites": [["La", "4a", 0, 0.1152, 0], ["La", "4a", 0, 0.1281, 0.3735], ["Y", "4a", 0, 0.1983, 0.6711], ["Zn", "4a", 0, 0.4372, 0.2316], ["Te", "4a", 0, 0.044, 0.6211], ["Te", "4a", 0, 0.2883, 0.0102], ["Te", "4a", 0, 0.3115, 0.3355], ["Te", "4a", 0, 0.3573, 0.683], ["Te", "4a", 0, 0.4988, 0.9055]]}}, "notes_on_the_results": {"notes": ["The crystal's relaxation moved far from the starting structure.", "Through its 8 Te, La1 shares faces with 3 La, edges with 3 La, 3 Y and 2 Zn, and corners with 4 La, 3 Y and 2 Zn. Through its 8 Te, La2 shares faces with 3 La, edges with 3 La, 3 Y and 2 Zn, and corners with 4 La, 3 Y and 1 Zn. Through its 6 Te, Y shares edges with 6 La, 2 Y and 2 Zn, and corners with 6 La. Through its 4 Te, Zn shares edges with 4 La and 2 Y, and corners with 3 La and 2 Zn (Zn–Te–Zn 111°).", "The formation energy is relative to double hcp La, hcp Y (ferromagnetic in r²SCAN+rVV10, unlike the real metal; the moments lower that metal by about 40 meV per Y atom), hcp Zn and trigonal Te.", "No lower state came from starting with parallel spins.", "Its electrons could fill whole bands, but these overlap the next by at least 1.26 eV."], "on_the_method": {"known_error": "On compounds with a large volume per atom in our tests, it missed measured formation enthalpies by 0.06 eV per atom and volumes by 1.7% on average. Its competing phases and elements may have used any of our builds. Put on one zero, their energies agreed within 0.13 meV per atom in nine of ten, but about one magnetic run in fifty ended in another state."}}, "run_times": {"relaxation_and_ground_state": ["The learned potential PET-MAD, first guess at the structure, which DFT may not use (18 atoms): 16 s on 4 vCPUs (AMD EPYC).", "r²SCAN+rVV10 single point (18 atoms, 20 k-points, spin-polarised): 1.8 min on 4 vCPUs (Intel Xeon).", "r²SCAN+rVV10 single point, 4 runs (18 atoms): from 19 s (81 k-points, light settings) to 61 s (180 k-points) on 16 vCPUs (Intel Xeon), summing to 2.2 min.", "r²SCAN+rVV10 relaxation (18 atoms, 80 k-points, 10 steps): 75 s on 16 vCPUs (Intel Xeon).", "r²SCAN+rVV10 single point with band energies (18 atoms, 120 k-points, bands at 98 k-points): 50 s on 16 vCPUs (Intel Xeon).", "r²SCAN+rVV10 single point with density of states (18 atoms, 60 k-points, 480-point k-mesh for the density of states): 50 s on 16 vCPUs (Intel Xeon).", "r²SCAN+rVV10+SOC single point with density of states (18 atoms, 60 k-points, 480-point k-mesh for the density of states): 10 min on 16 vCPUs (Intel Xeon).", "Together these used 4.2 vCPU-hours."]}}